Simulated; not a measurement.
{"formula": "(H3O)BF4", "space_group": "P-1", "property": "lattice thermal conductivity", "of": {"temperature_K": 300}, "method": {"name": "the phonons' Boltzmann equation with three-phonon, four-phonon and isotope scattering, and wave-like tunnelling between branches, on forces from r²SCAN+rVV10", "program": "The DFT code, phono3py 4.13 and FourPhonon 1.3, with our own scripts for the force constants", "known_error": "In our tests near 300 K, some in PBEsol, crystals that were too anharmonic for this method or had imaginary modes came out at 0.3 to 4 times the measured value."}, "notes": ["An element's sites are numbered in the order in which the structure lists them.", "Wavevectors q are in the reciprocal axes of the conventional cell.", "The remaining notes are on the crystal's structure and ground state.", "In a crystal of molecules, the gap in r²SCAN+rVV10 was typically 35 to 45% narrower than by G₀W₀ in our tests."], "caution": "Some of these results are doubtful; see the notes after them.", "values": {"conductivity_W_per_m_K": null}, "structure": {"cell": {"a": 4.369, "b": 5.927, "c": 6.164, "alpha": 79.58, "beta": 80.3, "gamma": 85.17}, "sites": [["H", "2i", 0.0395, 0.3388, 0.2979], ["H", "2i", 0.1356, 0.8092, 0.8395], ["H", "2i", 0.2482, 0.8186, 0.5699], ["B", "2i", 0.4377, 0.7099, 0.2018], ["O", "2i", 0.0674, 0.8047, 0.6935], ["F", "2i", 0.2599, 0.5307, 0.3328], ["F", "2i", 0.2592, 0.8452, 0.0524], ["F", "2i", 0.2916, 0.3776, 0.9091], ["F", "2i", 0.5022, 0.848, 0.3525]], "relaxed_in": "r²SCAN+rVV10", "starting_structure": "a measured one from the Crystallography Open Database"}, "ground_state": {"method": "r²SCAN+rVV10", "program": "dft", "energy_above_hull_meV_per_atom": 0, "magnetic_order": "none"}, "notes_on_the_results": {"notes": ["The conductivity isn't settled, since the calculation gives its phonons a mean width of 16.7% of their frequencies, counting none as over 100%, which is too wide for the method, whose limit is 8%. That width may be the method's error, since the crystal has stiff bonds, with phonons up to 3330 cm⁻¹, and where such bonds swing, as in a molecular ion, this method can overstate four-phonon scattering. Without four-phonon scattering, whose calculated rates are unsure once they are so high, the mean width would be 4.5%. The fitted force constants give no imaginary phonon.", "Much of the heat would pass by tunnelling between modes, which this method overestimates in a crystal of weakly bound layers, chains or molecules. The solution itself came to 1.15 W/(m K), as a mean over directions. That and the figures below may be far off, and count as no values. In our tests, crystals that were too anharmonic mostly came out at 0.4 to 0.9 times their measured conductivities, but CuI at 4 times. The force constants were fitted to the forces in 142 randomly displaced supercells, with Born charges found by perturbation theory with r²SCAN.", "By direction, the solution came to 1.12 W/(m K) along a, 1.11 along b and 1.30 along c, and its principal values are 0.75, 1.30 and 1.40. The lowest lies 41° from the normal to a and c. The lowest isn't settled, since much of it is tunnelling between modes, which this method overestimates across weakly bound layers or chains. The middle principal value, 1.30, may be too high, since 65% of it is tunnelling between modes, which this method overestimates across weakly bound chains or molecules.", "The heat capacity is 2.61 MJ/(m³ K). In displacements as large as classical thermal motion's, the cubic forces are 19% of the harmonic ones. The strongest bonds set that figure, which says little of a loosely held atom. Over all the modes, most of which carry little heat, the phonons' widths are on average 16.7% of their frequencies, and would be 4.5% without four-phonon scattering. Four-phonon collisions make 38% of the scattering of those that carry the heat.", "Half of the heat is carried by phonons below 43 cm⁻¹, and nine tenths below 148, in a spectrum that reaches 3330 and whose widest gap runs from 1694 to 3098. Half is carried by free paths of over 6.0 nm, in modes that hold 0.51% of the heat capacity. Half is carried by phonons that are faster than 2.6 km/s, and half by those that live longer than 2.0 ps. These medians follow whichever modes still carry the heat, so more scattering can raise them.", "By frequency, in steps of 50 cm⁻¹ from zero, the shares of the heat are 57, 28, 6, 1, 1 and 3%, with 4% above 300. By branch, counted from the lowest at each wavevector, the first 6 carry 24, 27, 30, 2, 1 and 1%, and the other 48 together 15%.", "These are the 8 modes with the largest shares of the heat on this mesh of 441 wavevectors, each with its number of equivalent wavevectors, its frequency, speed and lifetime, and their joint share: branch 3 at q = (0, 1/7, 0), ×2, 31 cm⁻¹, 4.2 km/s, 5.5 ps, 4.7%; branch 3 at q = (1/9, 0, 0), ×2, 36 cm⁻¹, 4.7 km/s, 3.7 ps, 4.2%; branch 3 at q = (0, 0, 1/7), ×2, 39 cm⁻¹, 4.6 km/s, 2.6 ps, 2.5%; branch 3 at q = (0, 1/7, 1/7), ×2, 52 cm⁻¹, 4.6 km/s, 2.6 ps, 2.5%; branch 1 at q = (0, 0, 1/7), ×2, 18 cm⁻¹, 2.7 km/s, 7.2 ps, 2.4%; branch 2 at q = (0, 1/7, 0), ×2, 23 cm⁻¹, 2.9 km/s, 5.7 ps, 2.3%; branch 1 at q = (0, 1/7, 0), ×2, 22 cm⁻¹, 2.7 km/s, 6.3 ps, 2.2%; branch 2 at q = (0, 0, 1/7), ×2, 22 cm⁻¹, 3.0 km/s, 5.3 ps, 2.2%. The modes nearest Γ also stand for the longer waves that the mesh misses, so their shares, and those of the lowest frequencies, depend on the mesh. The four-phonon rates are sampled at random, so the lifetime and share of a mode that is scattered mostly that way can be far off.", "It would be 40% higher without four-phonon scattering, the same with one isotope of each element, and the same by relaxation times. Tunnelling between modes gives 62% of it, or 0.71 W/(m K), which is left out of the shares of the heat above. Our own correction for the longest sound waves, which phono3py's mesh samples poorly, gives 7% of the conductivity. In grains of 100 nm, whose walls scatter every phonon, it is 1.12 W/(m K), or 97% as much. That includes 0.71 W/(m K) of tunnelling, which was calculated again with the walls' scattering added to the modes' widths. Of the heat in those grains, tunnelling aside, half is carried below 44 cm⁻¹ and nine tenths below 194, and the lowest three branches carry 79%. Tunnelling isn't calculated again for the mean values without four-phonon scattering and with one isotope of each element, but is held at 0.71 W/(m K).", "By the fitted force constants, the lowest optical mode at Γ is 86 cm⁻¹, with 97% of its kinetic energy on F (36% on F2 and 34% on F3); and the lowest mode of the waves that double the cell, at q = (0, 0, 1/2), is 45 cm⁻¹, with 78% of its kinetic energy on F (36% on F3 and 27% on F2) and 11% on O. A mode can be low because its atoms are heavy, so these shares needn't show which atom is held most loosely.", "At 300 K its phonons are strongly damped. Heat then also shifts their frequencies, which is left out, and can change the value by a third or more. The widths and the four-phonon share may be too high, and the conductivity too low, since the crystal has stiff bonds, with phonons up to 3330 cm⁻¹, and where such bonds swing, as in a molecular ion, this method can overstate four-phonon scattering. Hydrogen's zero-point motion is large, and its effect on the force constants is left out. In our test, r²SCAN gave LiH 1.5 times its measured conductivity, and NaH 3 times a pressed pellet's.", "A separate calculation of its harmonic spectrum, by frozen waves, found no imaginary mode at its own wavevectors.", "The remaining notes are on the crystal's structure and ground state.", "Its volume ends 13% smaller and its cell's a ends 8% shorter than in the measured structure from which it began. The calculation leaves out thermal and zero-point expansion."]}, "run_times": {"this_property": ["Drawing of randomly displaced supercells: 3 s on 4 vCPUs (AMD EPYC).", "r²SCAN+rVV10 single point, 132 runs: from 4 s (90 atoms, 4 k-points) to 20 s (90 atoms, 2×2×2 k-mesh) on 16 vCPUs, summing to 19 min.", "r²SCAN+rVV10 single point, 14 runs: from 12 s to 19 s (both of those: 54 atoms, 6 k-points) on 4 vCPUs (Intel Xeon), summing to 3.5 min.", "r²SCAN DFPT permittivity and Born charges with their ground state (18 atoms, 64 k-points, further k-points of its own for the field's response): 10 s on 16 vCPUs (Intel Xeon).", "phono3py and FourPhonon, phonon Boltzmann transport with three-phonon scattering and randomly sampled four-phonon processes, after a fit of force constants to given forces (18 atoms, 441 three-phonon q-points): 13 min on 16 vCPUs (AMD EPYC).", "Together these used 8.9 vCPU-hours."]}}